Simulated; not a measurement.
{"formula": "TaC10N2H10Cl4", "space_group": "C2/m", "property": "effective masses", "method": {"name": "r²SCAN+rVV10 without spin–orbit coupling or phonons, as the bare bands' conductivity masses, averaged over each edge's carriers at 300 K", "program": "The DFT code and BoltzTraP2 26.3.1"}, "notes": ["A carrier's mass is the harmonic mean over directions.", "The distance to the next band is the least at one k-point, among the states within 0.1 eV of the edge.", "Spin–orbit coupling on its heavy atoms can change the masses markedly.", "The moments are held in their order, which a real crystal may have lost at 300 K. Another order, even of nearly the same energy, can halve or double a heavy mass.", "Values are capped at 50 mₑ. A heavier mass is only rough, and the interpolation's noise can make it far too light.", "The remaining notes are on the crystal's structure and ground state.", "Without a U, the gap in r²SCAN+rVV10 of a compound with moments on an open d shell can be several times too narrow.", "The magnetic orders were compared without spin–orbit coupling, which is strong on Ta, and can change which is lowest.", "r²SCAN+rVV10 can choose the wrong magnetic order, or give one to a crystal that really has none."], "caution": "Some of these results are doubtful; see the notes after them.", "structure": {"cell": {"a": 14.244, "b": 7.068, "c": 7.182, "beta": 116.14}, "sites": [["N", "4i", 0.1471, 0, 0.2876], ["H", "4i", 0.0705, 0, 0.4749], ["H", "4i", 0.2308, 0, 0.8036], ["H", "4i", 0.2399, 0, 0.1318], ["H", "4i", 0.405, 0, 0.7954], ["H", "4i", 0.4071, 0, 0.4477], ["Ta", "2a", 0, 0, 0], ["C", "4i", 0.1464, 0, 0.4752], ["C", "4i", 0.2368, 0, 0.6587], ["C", "4i", 0.2412, 0, 0.2833], ["C", "4i", 0.333, 0, 0.6535], ["C", "4i", 0.3344, 0, 0.4614], ["Cl", "8j", 0.0702, 0.2336, 0.8596]], "relaxed_in": "r²SCAN+rVV10", "starting_structure": "a measured one from the Crystallography Open Database"}, "values": {"electron_mass_mₑ": 12, "electron_masses_by_direction_mₑ": {"at 28° from [101]": 6.4, "along b": 9.8, "at 11° from [10−1]": "over 50"}, "electron_density_of_states_mass_mₑ": 6.6, "effective_density_of_conduction_states_at_300_K_per_cm3": 4.2e+20, "distance_to_the_next_conduction_band_of_its_spin_eV": 0.17, "hole_mass_mₑ": 9.7, "hole_masses_by_direction_mₑ": {"at 28° from [101]": 5.2, "along b": 8.7, "at 11° from [10−1]": "over 50"}, "hole_density_of_states_mass_mₑ": 6.2, "effective_density_of_valence_states_at_300_K_per_cm3": 3.9e+20, "distance_to_the_next_valence_band_of_its_spin_eV": 2.08}, "ground_state": {"method": "r²SCAN+rVV10", "program": "dft", "energy_above_hull_meV_per_atom": 176, "magnetic_order": "antiferromagnetic"}, "notes_on_the_results": {"notes": ["Electrons: 6.40 mₑ at 28° from [101], 9.83 along b and 370 at 11° from [10−1], with a harmonic mean of 11.5. Their density-of-states mass, with all bands and valleys, is 6.56 mₑ. At the edge's own wavevector, the next band of its spin lies 0.24 eV higher. Among the states within 0.1 eV of the edge, that vertical distance falls to about 0.17 eV.", "Holes: 5.23 mₑ at 28° from [101], 8.65 along b and 1100 at 11° from [10−1], with a harmonic mean of 9.75. Their density-of-states mass, with all bands and valleys, is 6.22 mₑ. At the edge's own wavevector, the next band of its spin lies 2.19 eV lower. Among the states within 0.1 eV of the edge, that vertical distance falls to about 2.08 eV.", "The gap of these bands, 0.59 eV, is well under HSE06's, 1.41, so their edges may be other states than the real ones, or have other shapes.", "The magnetic cell is twice as large as the crystal's primitive cell. That folds the bands, so the next band can be the same one, brought from another wavevector."], "on_the_method": {"known_error": "We have no test on magnets or on crystals of molecules or on bands as narrow as its electrons' and holes', whose masses depend strongly on the functional, and whose real carriers often hop as small polarons."}}, "run_times": {"this_property": ["r²SCAN+rVV10 single point with band energies, 4 runs (54 atoms, 64 k-points, spin-polarised): from 36 s (bands at 33 k-points) to 2.2 min (bands at 320 k-points) on 16 vCPUs (AMD EPYC), summing to 6.2 min.", "BoltzTraP2, band interpolation and Boltzmann transport (54 atoms, 10 bands, 117 irreducible k-points): 4 s on 4 vCPUs (Intel Xeon).", "Together these used 99 vCPU-minutes."]}}